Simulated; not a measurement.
{"formula": "YPt4", "space_group": "Imma", "property": "orbital make-up of the electronic states", "method": {"name": "r²SCAN, with Löwdin's projections of the states", "program": "our DFT code", "known_error": "In our tests on 61 crystals, our DFT code and VASP agreed within 0.05 eV on a centre and 1 point on a share nine times in ten, but another choice of orbitals often changes a share by 10 to 60% of itself, and typically moves a centre by 0.1 eV, or by 0.3 for an early metal's d and 0.7 for a metal's p."}, "notes": ["Our DFT code projects the states on free atoms' orbitals, made orthogonal by Löwdin's method, and our own script averages over energy, so counts and shares are approximate.", "A shell's centre is the mean energy of the middle 80% of its filled states, over all its element's atoms, and its marks are the means around their 10% and 90% points. Its count includes its share of the bonds, so a formally empty shell has one too.", "Energies are from the Fermi level, and states are counted down to −12 eV, or −17 for Y 4d. A shell may have gaps between its marks, so its centre is a mean and needn't be a level. Weight in a distant band can pull a mark far out, and the centre too.", "Densities of states are of both spins, and are converged to about 5%, except beside narrow peaks and in dips. Those at the Fermi level are averaged over about 0.1 eV, so beside a steep edge they take in its tail.", "The rest of the states lies in shells that aren't named, such as most elements' outer s, or in no orbital, as between the atoms. Most metals' empty p shells aren't projected on, so their neighbours' counts and shares take in part of that weight.", "The d shell of Y is wide enough to take in part of the neighbours' states, so its weight in the filled states and at the Fermi level can be too high.", "These states are calculated without spin–orbit coupling, which would split Pt 5d."], "caution": "The crystal's structure or ground state is in some doubt; see the notes after the results.", "structure": {"cell": {"a": 4.283, "b": 5.756, "c": 13.907}, "sites": [["Y", "4e", 0, 0.25, 0.3931], ["Pt", "4a", 0, 0, 0], ["Pt", "4e", 0, 0.25, 0.6075], ["Pt", "8h", 0, 0.0169, 0.8055]], "relaxed_in": "r²SCAN", "starting_structure": "a calculated one from the Alexandria database"}, "values": {"filled_shells": {"Y 4d": {"electrons_per_atom": 2.1, "centre_eV": -3.29, "lower_mark_eV": -5.9, "upper_mark_eV": -0.9}, "Pt 5d": {"electrons_per_atom": 9.0, "centre_eV": -3.15, "lower_mark_eV": -5.4, "upper_mark_eV": -1.0}}, "states_at_the_fermi_level_per_eV_per_atom": 0.64, "mean_states_per_eV_per_atom_in_ranges_from_the_fermi_level": {"−1.5 to 0 eV": 1.0, "−0.3 to 0 eV": 0.73, "0 to 0.3 eV": 0.53, "0 to 1.5 eV": 0.36}, "shares_at_the_fermi_level_percent": {"Pt 5d": 84, "Y 4d": 5, "the rest": 11}, "states_at_the_fermi_level_per_eV_per_atom_of_its_element": {"Y 4d": 0.17, "Pt 5d": 0.67}}, "ground_state": {"method": "r²SCAN", "program": "our DFT code", "energy_above_hull_meV_per_atom": 37, "magnetic_order": "none"}, "notes_on_the_results": {"notes": ["Within 1.5 eV of the Fermi level the density of states, per eV and atom and averaged over about 0.1 eV, is highest (1.66) at the lower end of that range. Within 1.5 eV of the Fermi level it is lowest (0.22) at +1.10 eV.", "The remaining notes are on the crystal's structure and ground state.", "Another structure of this formula, one built by analogy in space group C2/m, lies 35 meV per atom below the crystal."]}, "run_times": {"this_property": ["Our DFT code, r²SCAN single point with density of states (10 atoms, 9×9×9 k-mesh, 16×16×16 k-mesh for the density of states): 48 s on 16 vCPUs (AMD EPYC)."]}}